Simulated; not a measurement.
{"formula": "Sr3FeO4F", "space_group": "I4/mcm", "property": "effective masses", "method": {"name": "r²SCAN+U without spin–orbit coupling or phonons, as the bare bands' conductivity masses, averaged over each edge's carriers at 300 K", "program": "The DFT code and BoltzTraP2 26.3.1"}, "notes": ["A carrier's mass is the harmonic mean over directions.", "The distance to the next band is the least at one k-point, among the states within 0.1 eV of the edge.", "The moments are held in their order, which a real crystal may have lost at 300 K. Another order, even of nearly the same energy, can halve or double a heavy mass.", "These masses can depend strongly on the U, and with the same U two codes differed by a quarter in one of our tests. Real carriers in such a crystal may hop as small polarons, which are left out.", "Coordinates of k are in the reciprocal axes of the conventional cell.", "The remaining notes are on the crystal's structure and ground state.", "In our tests on oxides, the gap in r²SCAN with a U missed measured ones by 0.5 eV on average, and was about as often too wide as too narrow.", "r²SCAN+U can choose the wrong magnetic order, or give one to a crystal that really has none."], "caution": "Some of these results are doubtful; see the notes after them.", "values": {"electron_mass_mₑ": 25, "electron_masses_by_direction_mₑ": {"in the ab plane": 32, "along c": 18}, "electron_density_of_states_mass_mₑ": 14, "effective_density_of_conduction_states_at_300_K_per_cm3": 1.3e+21, "conduction_bottom_at": "Γ", "distance_to_the_next_conduction_band_of_its_spin_eV": 0.0, "hole_mass_mₑ": 10, "hole_masses_by_direction_mₑ": {"in the ab plane": 16, "along c": 5.8}, "hole_density_of_states_mass_mₑ": 17, "effective_density_of_valence_states_at_300_K_per_cm3": 1.8e+21, "valence_top_at": "near k = (0.3, 0.3, 0)", "distance_to_the_next_valence_band_of_its_spin_eV": 0.0}, "structure": {"cell": {"a": 6.775, "c": 11.459}, "sites": [["Sr", "4a", 0, 0, 0.25], ["Sr", "8h", 0.165, 0.665, 0], ["Fe", "4b", 0, 0.5, 0.25], ["O", "16l", 0.1495, 0.6495, 0.3564], ["F", "4c", 0, 0, 0]], "relaxed_in": "r²SCAN+U (U = 2.5 eV on Fe)", "starting_structure": "a guess, made by putting other elements into another crystal's structure, and relaxing or resizing it with learned potentials"}, "ground_state": {"method": "r²SCAN+U", "program": "dft", "energy_above_hull_meV_per_atom": 12, "magnetic_order": "antiferromagnetic"}, "notes_on_the_results": {"notes": ["HSE06 puts the valence top at zone-boundary point k = (0.5, 0.5, 0), so the holes' masses may differ from these."], "on_the_method": {"known_error": "We have no test on magnets or on bands as narrow as its electrons' and holes', whose masses depend strongly on the functional and the U, and whose real carriers often hop as small polarons."}}, "run_times": {"this_property": ["r²SCAN+U single point with band energies, 5 runs (18 atoms, 144 k-points, spin-polarised): from 18 s (bands at 27 k-points) to 1.8 min (bands at 320 k-points) on 16 vCPUs (AMD EPYC), summing to 5.0 min.", "r²SCAN+U single point with band energies (18 atoms, 144 k-points, bands at 1 k-point, spin-polarised): 34 s on 4 vCPUs (AMD EPYC).", "BoltzTraP2, band interpolation and Boltzmann transport (18 atoms, 12 bands, 187 irreducible k-points): 6 s on 4 vCPUs (AMD EPYC).", "Together these used 82 vCPU-minutes."]}}